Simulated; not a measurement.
{"formula": "Cs3Nb2AsSe11", "space_group": "Cc", "property": "relaxed structure and ground state", "method": {"name": "SCAN", "program": "VASP 6.6.1", "in_general": "The crystal is relaxed with density functional theory in VASP, a plane-wave PAW code, using SCAN, a meta-GGA functional, with spin. DFT starts from a learned potential's guess (PET-MAD or PET-OMat) where that lies near the starting structure, and from the starting structure too where the guess goes far. A few collinear magnetic orders are tried wherever a moment survives, and the relaxation keeps the starting symmetry unless such an order lowers it. All this is at 0 K, for perfectly ordered crystals, without zero-point energy, spin–orbit coupling, a Hubbard U or long-range dispersion forces. VASP gives the energies, forces and stresses, and our own optimiser moves the atoms and the cell, with the stress corrected for the finite cutoff."}, "values": {"volume_Å3_per_atom": 32.52, "density_g_per_cm3": 4.59, "formation_energy_eV_per_atom": -0.88, "band_gap_eV": 1.43, "least_direct_gap_eV": 1.53, "magnetic_order": "none"}, "structure": {"cell": {"a": 15.357, "b": 14.089, "c": 10.307, "beta": 97.48}, "sites": [["Cs", "4a", 0, 0.0692, 0], ["Cs", "4a", 0.1081, 0.4196, 0.7622], ["Cs", "4a", 0.2522, 0.0744, 0.6667], ["Nb", "4a", 0.196, 0.2326, 0.2738], ["Nb", "4a", 0.3794, 0.302, 0.089], ["As", "4a", 0.4627, 0.1694, 0.8291], ["Se", "4a", 0.026, 0.1638, 0.6698], ["Se", "4a", 0.0881, 0.307, 0.0888], ["Se", "4a", 0.1115, 0.3366, 0.4304], ["Se", "4a", 0.1329, 0.0887, 0.3292], ["Se", "4a", 0.2049, 0.2134, 0.022], ["Se", "4a", 0.2942, 0.4578, 0.03], ["Se", "4a", 0.2988, 0.4031, 0.2473], ["Se", "4a", 0.3185, 0.2613, 0.4698], ["Se", "4a", 0.3629, 0.1767, 0.2898], ["Se", "4a", 0.3908, 0.1184, 0.0159], ["Se", "4a", 0.3974, 0.3223, 0.839]], "relaxed_in": "SCAN", "starting_structure": "a measured one from the Crystallography Open Database", "before_relaxation": {"space_group": "Cc", "cell": {"a": 15.254, "b": 13.748, "c": 10.187, "beta": 98.37}, "sites": [["Cs", "4a", 0, 0.0683, 0], ["Cs", "4a", 0.1088, 0.4239, 0.7581], ["Cs", "4a", 0.2521, 0.0761, 0.6726], ["Nb", "4a", 0.1986, 0.2302, 0.2736], ["Nb", "4a", 0.3805, 0.2973, 0.0875], ["As", "4a", 0.4662, 0.1649, 0.8272], ["Se", "4a", 0.0277, 0.1669, 0.6697], ["Se", "4a", 0.0895, 0.3078, 0.084], ["Se", "4a", 0.1156, 0.336, 0.4323], ["Se", "4a", 0.1316, 0.0873, 0.3293], ["Se", "4a", 0.2045, 0.2109, 0.0186], ["Se", "4a", 0.2949, 0.4583, 0.0279], ["Se", "4a", 0.3017, 0.4036, 0.2461], ["Se", "4a", 0.3247, 0.2558, 0.4738], ["Se", "4a", 0.3655, 0.17, 0.2918], ["Se", "4a", 0.3957, 0.1104, 0.0126], ["Se", "4a", 0.3973, 0.3198, 0.8341]]}}, "measured": ["Measured at an unlisted temperature: a = 15.254 Å, b = 13.748 Å, c = 10.187 Å and β = 98.37° (Do and Kanatzidis, Journal of Alloys and Compounds 381, 41, 2004; COD 1536475). The relaxed volume is 4.6% larger. In the measured cell, the relaxed fractional coordinates put every atom within 0.13 Å of its measured place. One Cs atom's nearest As in the measured crystal lies at 4.08 Å, and in the relaxed one those two lie 4.27 Å apart. Either the calculation or the measurement may be at fault, since published coordinates are often much less sure than the cell."], "notes_on_the_results": {"notes": ["Relaxed Cs₃Nb₂AsSe₁₁: space group Cc, 34 atoms in the primitive cell, 32.52 Å³ per atom, 4.59 g/cm³", "Neighbours: Cs1 has 11 Se at 3.58 to 4.30 Å [1 more Se at 4.56 Å]. Cs2 has 11 Se at 3.62 to 4.32 Å and 1 As at 4.27 Å [1 more Se at 4.62 Å]. Cs3 has 10 Se at 3.50 to 4.39 Å and 1 As at 3.69 Å [2 more Se at 4.67 to 4.78 Å]. Nb1 has 7 Se at 2.35 to 2.91 Å [distorted NbSe₇ pentagonal bipyramid]. Nb2 has 7 Se at 2.35 to 2.96 Å [distorted NbSe₇ pentagonal bipyramid]. As has 3 Se (1 at 2.38, 1 at 2.39 and 1 at 2.45 Å) and 2 Cs at 3.69 and 4.27 Å. Se1 and Se4 have 1 Nb at 2.35 Å and 4 Cs at 3.50 to 3.90 Å. Se2 and Se6 have 1 Se at 2.36 to 2.40 Å, 1 Nb at 2.58 to 2.59 Å (Se–Se–Nb 63 to 64°) and 3 Cs (2 at 3.58 to 3.77 and 1 at 4.24 to 4.32 Å). Se3 has 1 As at 2.39 Å, 1 Nb at 2.64 Å (As–Se–Nb 103°) and 2 Cs at 3.62 and 3.84 Å. Se5 has 1 Se at 2.40 Å, 2 Nb at 2.63 and 2.96 Å and 4 Cs at 3.73 to 4.35 Å. Se7 and Se9 have 1 Se at 2.36 to 2.38 Å, 2 Nb at 2.60 to 2.91 Å and 2 Cs at 3.79 to 4.06 Å. Se8 has 1 Se at 2.38 Å, 1 Nb at 2.61 Å (Se–Se–Nb 64°) and 2 Cs at 3.55 and 3.65 Å. Se10 and Se11 have 1 As at 2.38 to 2.45 Å, 1 Nb at 2.64 to 2.71 Å (As–Se–Nb 89 to 92°) and 3 Cs at 3.90 to 4.39 Å. The shortest Nb–Nb distance is 3.73 Å.", "Formation energy: −0.880 eV per atom, from bcc Cs (space group Im-3m), bcc Nb (space group Im-3m), grey As (space group R-3m) and trigonal Se (space group P3_121).", "Magnetism: no moments survive from a start with parallel spins.", "Band gap (SCAN): 1.43 eV, indirect, from Γ to a point near k = (0.98, 0, −0.45). The least direct gap is 1.53 eV, at a point near k = (0.87, 0.03, −0.46). Here k is in the reciprocal axes of the conventional cell."]}, "run_times": {"this_calculation": ["The learned potential PET-MAD, first guess at the structure, which DFT may not use (34 atoms): 17 s on 4 vCPUs (AMD EPYC).", "VASP, SCAN single point, 2 runs (34 atoms): 18 min (24 k-points) and 19 min (9 k-points, spin-polarised, light settings) on 16 vCPUs.", "The learned potential PET-OMat, finite-difference Hessian to precondition DFT's relaxation (34 atoms): 18 s on 4 vCPUs (AMD EPYC).", "VASP, SCAN relaxation (34 atoms, 9 k-points, 5 steps): 22 min on 16 vCPUs (Intel Xeon).", "VASP, SCAN single point with band energies (34 atoms, 12 k-points, bands at 96 k-points): 1.7 h on 16 vCPUs (AMD EPYC).", "Together these used 44 vCPU-hours."]}}